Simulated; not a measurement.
{"property": "migration barrier of a dopant or an impurity", "host": "CaF2", "host_structure": "fluorite-type", "guest": "Ni", "defect": "interstitial Ni", "charge": 0, "unpaired_electrons": 0, "choice_of_charge": "A rough first look in r²SCAN tried the charges +2, +1 and 0. This one was taken as the lowest of those over part of the gap. It needn't be the stable one at a given Fermi level.", "definition": "The highest point of the lowest path that was found on which the guest can travel without end in at least one direction, counted from the defect's lowest form (a form is a relaxed local minimum), at a fixed charge and spin. As for diffusion in equilibrium, the path needn't pass through that form, though a guest that starts there has to get out of it first. The guest may take a host atom's site while that atom stays beside it (within 3.3 Å for the lowest form, unless the path has a lower one, and about 4.7 Å on the way, or 0.3 Å more in the larger cell). It leaves out the energy to form the defect, and any trapping at others.", "method": "Plane-wave PAW DFT in our DFT code, on the host's r²SCAN lattice, with the supercell fixed and all atoms free. Forms were relaxed from many starts and joined by climbing-image elastic bands, in r²SCAN at 420 eV, in 81 sites with one mean-value k-point. The search then went on from its low forms and hops in 324 sites with the Γ point. In all it took 80 relaxations and 55 bands in r²SCAN. r²SCAN's barrier is from single points on the deciding structures, at 520 eV with one mean-value k-point. HSE06's adds to each of those the change from r²SCAN to HSE06 in the 81-site cell, where both relaxed the forms and the bands. HSE06 had no search of its own. The barrier has no spin polarisation. Single points at 420 eV, with the searches' k-points, then tested the lowest form and the highest saddle against r²SCAN's triplet and, if that lay under 2.5 eV above, against a start with opposite spins. Warnings about magnetism can come from those. There is no zero-point, thermal, spin–orbit or added dispersion term.", "known_errors": "Against measured barriers of interstitials, r²SCAN missed 13 in covalent semiconductors, mostly silicon, by 0.11 eV on average (at worst 0.75 too low); 5 of H, Li and He in TiO₂, SnO₂ and In₂O₃ by 0.42 eV on average (at worst 1.15 too low); and 10 loosely measured ones, most in nitrides, by 0.43 eV on average (at worst 1.15 too low). HSE06 did about as well. None was of a halogen or in HfO₂, ZrO₂ or Al₂O₃, and a measured barrier can include trapping or be along a harder direction. The search can miss a lower form or path. A second one, with other random starts and twice the effort, moved 3 of 97 barriers by over 0.1 eV. VASP, on the same structures, came within 0.02 eV of 18 r²SCAN barriers of closed-shell defects in hosts with a gap, on average, and 0.11 at worst.", "migration_barrier_eV": {"r2SCAN": 0.64, "HSE06": 0.66}, "r2SCAN_barrier_is_for_travel": "in all three dimensions", "directions": {"about": "These are r²SCAN's as relaxed, and those by extent count from form A. Directions and planes are in the conventional cell, and stand for their equivalents, which together may span more dimensions than one path does. All but the lowest had a lighter search, and so are upper bounds.", "r2SCAN_barriers_by_extent_of_travel_eV": {"in all three dimensions": 0.64}}, "path": {"about": "Structures and energies here are r²SCAN's as relaxed, before the final single points, and energies count from form A. A letter stands for all of a form's copies by symmetry, and a hop may be taken either way. Up to five of the lowest forms are listed, with those on the path. Other atoms than those named may lie well off their sites.", "forms": {"A": {"r2SCAN_energy_eV": 0.0, "is": "Ni between the sites. Nearest to the guest are 2 F at 1.80 Å."}, "B": {"r2SCAN_energy_eV": 0.25, "is": "Ni between the sites. Nearest to the guest are 2 F at 1.97 Å."}, "C": {"r2SCAN_energy_eV": 0.48, "is": "Ni between the sites. Nearest to the guest are 2 F at 2.01 Å, 2 F at 2.35 to 2.36 Å and 1 Ca at 2.45 Å."}}, "hops": [{"hop": 1, "between": ["A", "B"], "largest_moves": "Ni by 1.9 Å", "r2SCAN_energies_along_it_eV": [0.0, 0.04, 0.33, 0.64, 0.56, 0.36, 0.25], "is_the_highest": true}], "a_sequence_of_hops_that_repeats": [1, 1], "at_the_highest_saddle": "Nearest to the guest are 2 F at 2.00 to 2.01 Å and 2 Ca at 2.47 Å."}, "r2SCAN_as_relaxed_by_sites_in_the_supercell_eV": {"81": 0.5, "324": 0.64, "81, for the larger cell's form and saddle": 0.5}, "structures": {"about": "The cells are the host's r²SCAN ones. The atoms are those within 4.5 Å of the guest, in Å from it, as r²SCAN relaxed them. The saddle needn't lie beside the lowest form.", "space_group": "Fm-3m (225)", "conventional_cell_ang": [[5.439, 0.0, 0.0], [0.0, 5.439, 0.0], [0.0, 0.0, 5.439]], "supercell_ang": [[0.0, 0.0, 16.316], [16.316, 0.0, 0.0], [0.0, 16.316, 0.0]], "lowest_form": ["Ni 0.00 0.00 0.00", "F -0.28 -1.75 -0.28", "F 0.28 1.75 0.28", "Ca -1.68 -0.06 -1.68", "Ca 1.69 0.06 1.69", "F -2.69 1.40 -0.11", "F -0.11 1.40 -2.69", "F 0.11 -1.40 2.69", "F 2.69 -1.40 0.11", "F -2.85 -1.36 -0.10", "F -0.10 -1.36 -2.85", "F 0.11 1.36 2.85", "F 2.85 1.36 0.11", "Ca -1.38 -2.77 1.38", "Ca 1.38 -2.77 -1.38", "Ca -1.37 2.77 1.39", "Ca 1.39 2.77 -1.37", "F -2.68 -1.37 2.69", "F -2.68 1.37 2.68", "F 2.69 -1.37 -2.68", "F 2.68 1.37 -2.68", "F 0.02 -4.20 0.02", "F -0.02 4.20 -0.02", "Ca -4.05 0.01 1.32", "Ca 1.32 0.01 -4.05", "Ca -1.31 0.00 4.05", "Ca 4.05 0.00 -1.31", "F -2.87 1.40 -2.87", "F 2.87 -1.40 2.87", "F -2.89 -1.46 -2.89", "F 2.90 1.46 2.89"], "highest_saddle": ["Ni 0.00 0.00 0.00", "F -0.85 -1.59 -0.86", "F -0.86 1.61 -0.86", "Ca -2.41 0.00 0.55", "Ca 0.55 0.00 -2.41", "F -0.91 1.40 1.87", "F 1.87 1.40 -0.91", "F -0.92 -1.40 1.87", "F 1.88 -1.40 -0.92", "Ca 0.51 -2.82 0.51", "Ca 0.51 2.83 0.50", "F 1.84 1.39 1.84", "F 1.85 -1.39 1.84", "Ca 0.47 0.00 3.18", "Ca 3.18 0.00 0.47", "F -3.60 -1.37 -0.88", "F -0.88 -1.37 -3.61", "F -3.61 1.38 -0.88", "F -0.88 1.38 -3.61", "Ca -2.24 -2.76 -2.24", "Ca -2.24 2.77 -2.25", "F -3.66 -1.38 1.88", "F -3.66 1.39 1.88", "F 1.88 -1.38 -3.66", "F 1.88 1.39 -3.66", "F -0.88 -4.17 -0.88", "F -0.88 4.18 -0.88"]}, "warnings_in_any_run_including_those_set_aside": {"cutoff_below_recommended": "The cutoff of 420 eV is below the recommended 500 eV.", "changed_orbitals": "An atom's p, d or f electrons moved to other orbitals or atoms between two SCF runs.", "neb_electronic_states": "The barrier may be based on energies from two different electronic states.", "neb_end_point": "The first end point is at least 0.186 eV higher than another geometry on the same side of the energy maximum, so the barrier from this end point is underestimated.", "lost_moment": "An atom or the cell lost its initial magnetic moment."}, "run_times": ["a first look at one charge, with several r²SCAN relaxations side by side, in our DFT code (82 atoms): 365 s on 16 vCPUs (AMD EPYC).", "a stretch of the search, which is many r²SCAN relaxations and elastic bands, in our DFT code, 2 runs (82 to 325 atoms): 1,959 to 5,250 s each on 16 vCPUs (AMD EPYC).", "r²SCAN single point, in our DFT code, 2 runs (82 atoms): 17 to 36 s each on 16 vCPUs (AMD EPYC).", "r²SCAN single point, at the higher cutoff and on the finer mesh, in our DFT code, 2 runs (325 atoms): 202 to 254 s each on 16 vCPUs (AMD EPYC).", "relaxations in r²SCAN and then in HSE06, in our DFT code (82 atoms): 87 s on 16 vCPUs (AMD EPYC).", "elastic bands in r²SCAN and then in HSE06, with their ends' relaxations, in our DFT code (82 atoms): 387 s on 16 vCPUs (AMD EPYC).", "HSE06 single point, in our DFT code (82 atoms): 65 s on 16 vCPUs (AMD EPYC).", "r²SCAN single points that test a closed shell against spin-polarised states, in our DFT code (325 atoms): 946 s on 16 vCPUs (AMD EPYC).", "r²SCAN and HSE06 single points that test a closed shell against spin-polarised states, in our DFT code, 2 runs (82 atoms): 244 to 356 s each on 16 vCPUs (AMD EPYC)."]}